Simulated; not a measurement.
{"formula": "Y(TeO3)F", "space_group": "P2_1/m", "property": "electric field gradients and quadrupole couplings", "method": {"name": "r²SCAN", "program": "dft", "known_error": "In our tests on 74 crystals, 83 quadrupole couplings of various elements lay typically 10% from the measured ones, and within 25% four times in five, though small ones can be far off."}, "notes": ["The gradients are for atoms at rest. Vzz is the tensor's principal value of largest size. A coupling is the size of eQVzz/h, for the isotope's tabulated quadrupole moment Q (Stone, IAEA, INDC(NDS)-0833, 2021). A site's number counts its element's sites in the structure's order.", "Spin–orbit coupling is left out, which can move the gradients at and beside Te. In our tests it moved some heavy elements' by next to nothing, and Bi's in Bi₂Se₃ by over half.", "The remaining notes are on the crystal's structure and ground state.", "The gap in r²SCAN is typically 20 to 30% too narrow, by our tests."], "structure": {"cell": {"a": 4.41, "b": 7.089, "c": 6.786, "beta": 93.32}, "sites": [["Y", "2e", 0.0398, 0.25, 0.1215], ["Te", "2e", 0.79, 0.25, 0.6444], ["O", "2e", 0.0749, 0.25, 0.4563], ["O", "4f", 0.0482, 0.5681, 0.1777], ["F", "2e", 0.5379, 0.25, 0.126]], "relaxed_in": "r²SCAN", "starting_structure": "a calculated one, made by putting other elements into a structure from the Materials Project or the Crystallography Open Database and relaxing it with the learned potential PET-OMat"}, "values": {"sites": {"Y": {"Vzz_1e21_V_per_m2": 3.05, "asymmetry": 0.59}, "Te": {"Vzz_1e21_V_per_m2": -44.0, "asymmetry": 0.27}, "O1": {"Vzz_1e21_V_per_m2": 10.2, "asymmetry": 0.18, "Vzz_axis": "towards a neighbouring Te", "isotope": "17O", "quadrupole_coupling_size_MHz": 6.32, "highest_NQR_line_MHz": 1.88}, "O2": {"Vzz_1e21_V_per_m2": 10.1, "asymmetry": 0.08, "Vzz_axis": "towards a neighbouring Te", "isotope": "17O", "quadrupole_coupling_size_MHz": 6.26, "highest_NQR_line_MHz": 1.88}, "F": {"Vzz_1e21_V_per_m2": 3.28, "asymmetry": 0.42}}}, "ground_state": {"method": "r²SCAN", "program": "dft", "energy_above_hull_meV_per_atom": 26, "magnetic_order": "none"}, "notes_on_the_results": {"notes": ["By Löwdin's projections, O1's p orbital along the axis of Vzz holds 1.48 electrons, and the two across it 1.78 each on average; O2's p orbital along the axis of Vzz holds 1.48 electrons, and the two across it 1.78 each on average. These counts move charge from anions to cations, so they compare only between sites with like neighbours, and to about 0.03 electron. In our tests such counts followed large changes of a gradient, but not always those of about 10%."]}, "run_times": {"this_property": ["r²SCAN single point with electric field gradients (12 atoms, 180 k-points): 12 s on 4 vCPUs (AMD EPYC).", "r²SCAN single point (12 atoms, 180 k-points): 22 s on 4 vCPUs (AMD EPYC).", "Together these used 2.3 vCPU-minutes."]}}